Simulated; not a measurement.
{"formula": "KTl2UCl6", "space_group": "C2/m", "property": "Bader charges", "method": {"name": "r²SCAN+U (U = 1 eV on uranium), with Bader's analysis of the density", "program": "our DFT code", "known_error": "In our tests on over 100 crystals, our DFT code's and VASP's mean charges of an element differed by 0.01 e in the median, and by about 0.3 e at most, in perchlorates, where our DFT code's match a calculation with all the electrons."}, "notes": ["A Bader charge is not an oxidation state: in a salt it's usually smaller, and in an alloy it also counts how the atoms share the space.", "Our own script averages the atoms' charges, and gives any maximum of the density on a bond between two like atoms of a non-metal or metalloid to those atoms.", "The values leave out spin–orbit coupling.", "The remaining notes are on the crystal's structure and ground state.", "The ground state's moments on uranium are the spins alone, without the orbital moments that spin–orbit coupling brings. The real moments on uranium, and their order, may be quite different, or they may vanish.", "In our tests on UO₂, CeO₂ and CeF₃, the gap in r²SCAN+U was about 1 to 3 eV too narrow (against the measured gaps in Chen and Kaltsoyannis, J. Phys. Chem. C 126, 11426, 2022; Lukens et al., Chemical Science, 2023; and Itoh et al., Journal of Luminescence, 2009).", "With spin–orbit coupling a gap in r²SCAN+U is usually too narrow, so it needn't be nearer the real one than the gap without.", "r²SCAN+U can choose the wrong magnetic order, or give one to a crystal that really has none."], "caution": "The crystal's structure or ground state is in some doubt; see the notes after the results.", "values": {"mean_charges_e": {"K": 0.87, "Tl": 0.78, "U": 2.13, "Cl": -0.76}, "mean_basin_volumes_Å3": {"K": 21.3, "Tl": 36.2, "U": 21.6, "Cl": 36.4}}, "structure": {"cell": {"a": 13.272, "b": 7.755, "c": 7.972, "beta": 123.62}, "sites": [["K", "2a", 0, 0, 0], ["Tl", "4i", 0.2471, 0, 0.7144], ["U", "2d", 0, 0.5, 0.5], ["Cl", "4i", 0.2722, 0, 0.1484], ["Cl", "8j", 0.0778, 0.2534, 0.3447]], "relaxed_in": "r²SCAN+U (U = 1 eV on uranium)", "starting_structure": "a calculated one from the Alexandria database"}, "ground_state": {"method": "r²SCAN+U", "program": "our DFT code", "energy_above_hull_meV_per_atom": 42, "magnetic_order": "ferromagnetic", "kind_of_order_is_decided_in_this_method": false}, "notes_on_the_results": {"notes": ["The basins leave out 2% of the cell, where the density is under 0.001 electrons per bohr³.", "The remaining notes are on the crystal's structure and ground state.", "The magnetic order is undecided, since the lowest states are too close to rank with confidence. The spins lie 7.7 Å or more apart and hardly couple, so they would be paramagnetic at all but the lowest temperatures."]}, "run_times": {"this_property": ["Our DFT code, r²SCAN+U single point with Bader charges (10 atoms, 128 k-points, spin-polarised): 32 s on 16 vCPUs (Intel Xeon)."]}}